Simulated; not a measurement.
{"formula": "Sn2Mo15S19", "space_group": "P6_3/m", "property": "electric field gradients and quadrupole couplings", "method": {"name": "r²SCAN", "program": "dft", "known_error": "In our tests on 74 crystals, none a known magnet or with a U, 83 quadrupole couplings lay typically 10% from the measured ones, but small ones can be far off, and in four salts with nearly degenerate d orbitals Fe's Mössbauer splittings were mostly 1.6 to 3 times too large."}, "notes": ["The gradients are for atoms at rest. Vzz is the tensor's principal value of largest size. A coupling is the size of eQVzz/h, for the isotope's tabulated quadrupole moment Q (Stone, IAEA, INDC(NDS)-0833, 2021). A site's number counts its element's sites in the structure's order.", "Spin–orbit coupling is left out, which can move the gradients at and beside Sn. In our tests it moved some heavy elements' by next to nothing, and Bi's in Bi₂Se₃ by over half.", "The gradients are those of the magnetic state, whose order, uneven filling of the orbitals or slight distortion can give a site a gradient or an asymmetry that the structure's symmetry forbids. Where it makes a site's atoms differ, the largest is given. An NQR line leaves out the hyperfine field of that order, which would split it."], "caution": "Some of these results are doubtful; see the notes after them.", "structure": {"cell": {"a": 9.333, "c": 18.998}, "sites": [["Sn", "4f", "1/3", "2/3", 0.1002], ["Mo", "6h", 0.5066, 0.1595, 0.25], ["Mo", "12i", 0.0177, 0.8462, 0.5596], ["Mo", "12i", 0.1776, 0.4957, 0.6335], ["S", "4e", 0, 0, 0.1576], ["S", "4f", "1/3", "2/3", 0.5359], ["S", "6h", 0.3499, 0.3072, 0.25], ["S", "12i", 0.0089, 0.629, 0.6419], ["S", "12i", 0.039, 0.7165, 0.0508]], "relaxed_in": "r²SCAN", "starting_structure": "a calculated one from the Materials Project"}, "values": {"sites": {"Sn": {"Vzz_1e21_V_per_m2": -15.2, "asymmetry": 0.0}, "Mo1": {"Vzz_1e21_V_per_m2": -8.69, "asymmetry": 0.45, "isotope": "95Mo", "quadrupole_coupling_size_MHz": 4.62, "highest_NQR_line_MHz": 1.34}, "Mo2": {"Vzz_1e21_V_per_m2": 4.03, "asymmetry": 0.34, "isotope": "95Mo", "quadrupole_coupling_size_MHz": 2.14, "highest_NQR_line_MHz": 0.63}, "Mo3": {"Vzz_1e21_V_per_m2": -3.85, "asymmetry": 0.19, "isotope": "95Mo", "quadrupole_coupling_size_MHz": 2.05, "highest_NQR_line_MHz": 0.609}, "S1": {"Vzz_1e21_V_per_m2": -2.15, "asymmetry": 0.0, "Vzz_axis": "along c", "isotope": "33S", "quadrupole_coupling_size_MHz": 3.61, "highest_NQR_line_MHz": 1.81}, "S2": {"Vzz_1e21_V_per_m2": 6.19, "asymmetry": 0.0, "Vzz_axis": "along c (towards a neighbouring Sn)", "isotope": "33S", "quadrupole_coupling_size_MHz": 10.4, "highest_NQR_line_MHz": 5.2}, "S3": {"Vzz_1e21_V_per_m2": 1.83, "asymmetry": 0.95, "Vzz_axis": "along c", "isotope": "33S", "quadrupole_coupling_size_MHz": 3.08, "highest_NQR_line_MHz": 1.76}, "S4": {"Vzz_1e21_V_per_m2": -5.12, "asymmetry": 0.55, "Vzz_axis": "at 53° to its shortest bond (to Mo)", "isotope": "33S", "quadrupole_coupling_size_MHz": 8.59, "highest_NQR_line_MHz": 4.5}, "S5": {"Vzz_1e21_V_per_m2": -3.77, "asymmetry": 0.27, "Vzz_axis": "at 60° to its shortest bond (to Mo)", "isotope": "33S", "quadrupole_coupling_size_MHz": 6.33, "highest_NQR_line_MHz": 3.2}}}, "ground_state": {"method": "r²SCAN", "program": "dft", "energy_above_hull_meV_per_atom": 46, "magnetic_order": "ferromagnetic", "kind_of_order_is_decided_in_this_method": false}, "notes_on_the_results": {"notes": ["By Löwdin's projections, S2's p orbital along the axis of Vzz holds 1.38 electrons, and the two across it 1.56 each on average; S4's p orbital along the axis of Vzz holds 1.59 electrons, and the two across it 1.47 each on average; S5's p orbital along the axis of Vzz holds 1.57 electrons, and the two across it 1.48 each on average. These counts move charge from anions to cations, so they compare only between sites with like neighbours, and to about 0.03 electron. In our tests an imbalance of under 0.2 electron followed the gradient poorly.", "At Sn, Mo1, Mo2 and Mo3, a coarser mesh of k-points may change the gradient by up to a quarter, or by 0.04 × 10²¹ V/m² where it is small.", "Where the asymmetry is near 1, Vzz's sign and axis say little.", "The remaining notes are on the crystal's structure and ground state.", "The magnetic order is undecided, since the lowest states are too close to rank with confidence. DFT often gives a metal weak moments that the real one lacks, so this one's may not be real.", "The ground state's Fermi level lies about 0.3 eV below a gap of about 0.5 eV, with 8 holes between them for every 72 atoms."]}, "run_times": {"this_property": ["r²SCAN single point with electric field gradients, 2 runs (72 atoms, spin-polarised): 3.8 min (75 k-points) and 4.8 min (108 k-points) on 16 vCPUs (AMD EPYC).", "r²SCAN single point (72 atoms, 81 k-points, spin-polarised): 7.7 min on 16 vCPUs (AMD EPYC).", "Together these used 4.3 vCPU-hours."]}}